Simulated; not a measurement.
{"formula": "CsBrO3", "space_group": "R3m", "property": "Raman spectrum", "method": {"name": "harmonic modes at Γ, from force constants, Born charges and Raman tensors by perturbation theory in r²SCAN, with Placzek's formula for a powder's areas at 532 nm and 300 K, off resonance", "program": "The DFT code, with our own scripts for the modes, their symmetries and their areas", "known_error": "In our tests on 40 insulators, half of 110 measured Raman lines were met within 1.4%, and nine in ten within 7%; the line of largest area was the one that is measured strongest in 8 of 10 crystals (whose spectra we took from memory), and no efficiency was set against a measured one."}, "notes": ["Strongest means of largest area. Widths aren't calculated, and a narrow line may stand taller.", "Only a few kinds of bond are examined in naming a mode's motion, so it may also stretch others.", "Stability away from Γ wasn't calculated.", "The remaining notes are on the crystal's structure and ground state.", "The gap in r²SCAN is typically 20 to 30% too narrow, by our tests."], "values": {"lines_allowed_by_symmetry": 7, "strongest_line_cm-1": 802, "strongest_line_percent_of_area": 46, "strongest_line_efficiency_1e-9_per_cm_per_sr": 230, "total_efficiency_1e-9_per_cm_per_sr": 510, "lines": [{"frequency_cm-1": 75, "symmetry": "A1", "area_percent_of_strongest": 3, "kinetic_energy_and_motion": "Cs 49%, Br 32%, O 19%"}, {"frequency_cm-1": 84, "symmetry": "E", "area_percent_of_strongest": 5, "kinetic_energy_and_motion": "Cs 49%, Br 33%, O 18%"}, {"frequency_cm-1": 142, "symmetry": "E", "area_percent_of_strongest": 36, "kinetic_energy_and_motion": "O 95%; turns BrO₃ groups"}, {"frequency_cm-1": 350, "symmetry": "E", "area_percent_of_strongest": 22, "kinetic_energy_and_motion": "O 89%; bends BrO₃ groups"}, {"frequency_cm-1": 414, "symmetry": "A1", "area_percent_of_strongest": 3, "kinetic_energy_and_motion": "O 74%, Br 26%; bends BrO₃ groups"}, {"frequency_cm-1": 776, "symmetry": "E", "area_percent_of_strongest": 49, "kinetic_energy_and_motion": "O 80%, Br 20%; stretches Br–O antisymmetrically"}, {"frequency_cm-1": 802, "symmetry": "A1", "area_percent_of_strongest": 100, "kinetic_energy_and_motion": "O 89%; stretches Br–O symmetrically"}], "optical_modes_by_where_symmetry_allows_them": {"Raman and infrared": "3A1 + 4E", "neither Raman nor infrared": "A2"}, "mean_electronic_permittivity": 2.72}, "structure": {"cell": {"a": 6.514, "c": 8.23}, "sites": [["Cs", "3a", 0, 0, 0], ["Br", "3a", 0, 0, 0.468], ["O", "9b", 0.1344, 0.8656, 0.3848]], "relaxed_in": "r²SCAN", "starting_structure": "a calculated one from the Materials Project"}, "ground_state": {"method": "r²SCAN", "program": "dft", "energy_above_hull_meV_per_atom": 135, "magnetic_order": "none"}, "notes_on_the_results": {"notes": ["In the vibration at 802 cm⁻¹, with the largest move of an atom taken as 0.1 Å, the first-order changes of length include +0.11 Å for Br–O (1.66 Å long) and −0.03 to 0.00 Å for Cs–O (3.23 to 3.51 Å long, and changing most at 3.23).", "Polar modes are given at their transverse frequencies, with only the Raman area that is scattered within about 15 cm⁻¹ of those. Their longitudinal and oblique waves scatter at other frequencies, up to 832 cm⁻¹, and are left out of the lines, the total and the shares."]}, "run_times": {"this_property": ["r²SCAN DFPT Γ-point phonons, permittivity and Born charges with their ground state (5 atoms, 108 k-points, further k-points of its own for the field's response): 45 s on 4 vCPUs (Intel Xeon).", "r²SCAN DFPT Raman tensors and χ⁽²⁾ with their ground state (5 atoms, 4×4×4 k-mesh, further k-points of its own for the field's response): 20 s on 16 vCPUs (Intel Xeon).", "Together these used 8.3 vCPU-minutes."]}}